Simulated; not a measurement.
{"formula": "Cu2SiTe3", "space_group": "Imm2", "property": "phonon-limited electrical resistivity", "method": {"name": "An attempt at harmonic phonons and their coupling to the electrons by linear response in r²SCAN, without spin–orbit coupling, and then at the Boltzmann equation, whose result our own script scales to the converged plasma energy", "program": "dft"}, "notes": ["The second relaxation and the linear response have no dispersion forces.", "The remaining notes are on the crystal's structure and ground state.", "r²SCAN+rVV10 puts Cu's and Ag's filled d levels too high, so such a compound's gap is typically 0.6 to 1.1 eV too narrow, and can close."], "caution": "Some of these results are doubtful; see the notes after them.", "structure": {"cell": {"a": 4.212, "b": 12.439, "c": 5.872}, "sites": [["Cu", "4d", 0, 0.3338, 0], ["Si", "2a", 0, 0, 0.0266], ["Te", "2b", 0, 0.5, 0.2564], ["Te", "4d", 0, 0.1693, 0.2599]], "relaxed_in": "r²SCAN+rVV10", "starting_structure": "a calculated one from the Materials Project"}, "values": {"resistivity_300K_microohm_cm": null}, "ground_state": {"method": "r²SCAN+rVV10", "program": "dft", "energy_above_hull_meV_per_atom": 24, "magnetic_order": "none"}, "notes_on_the_results": {"notes": ["No value is given. It is a semimetal or a poor metal, with a plasma energy of 1.1 eV in r²SCAN, whose few carriers depend too much on the functional and the mesh.", "The run's numbers follow all the same. They may be far off.", "The DFT code relaxed the crystal again in r²SCAN, where its volume is 1.5% larger. Linear response gave its harmonic phonons and their coupling to the electrons, on a mesh that stands for a supercell 13 Å wide. The electrons' smearing of 0.4 eV, with which the phonons were calculated, can hide a weak charge-density wave. For the sums over the Fermi surface, the phonons and their coupling were interpolated onto a much denser mesh.", "By the Boltzmann equation, phonons give a perfect crystal 129 μΩ cm at 300 K, as the inverse of its mean conductivity. It is 70.7 along a, 270 along b and 184 along c.", "Carriers, in r²SCAN: a plasma energy of 1.12 eV, 0.13 states per eV per atom at the Fermi level, and a root mean square speed of 0.31 × 10⁶ m/s. The plasma energy is a root mean square over directions. It is 1.52 along a, 0.779 along b and 0.898 along c.", "Scattering: λ = 0.15, and λ_tr = 0.17 with each collision counted by how much it turns the current. Half of λ_tr comes from phonons under 9.2 meV. The lifetime, by Drude's formula, is 30.5 fs.", "In μΩ cm, the resistivity is 1207 λ_tr over the square of the plasma energy in eV, times 0.94 for how fully 300 K excites the phonons, and times 0.86 for the rest: the current favours the states that scatter least, and the bands change within kT of the Fermi level. With only the temperature and the phonons' excitation changed, as in Ziman's formula, it rises by 0.374% per K at 300 K, and falls to 21.1 μΩ cm at 77 K, where that formula errs high. Half of the resistivity at 77 K comes from phonons under 8.0 meV.", "The mean free path, weighted by the current, is 11.6 nm. A square wire 8 nm wide along a, the best of three directions at right angles, would have 124 μΩ cm, if its walls scatter every electron diffusely. Wires in other directions may differ: in our two tests on cubic metals, they gave up to 7% more in NiAl, and about twice as much in ReO₃.", "By Drude's formula, the resistivity is scaled from the plasma energy on the Fermi surface's mesh to the converged one. The mean free path isn't scaled, and its change with the mesh isn't given. With an eighth of the points on the mesh for the Fermi surface, the resistivity comes out 3% lower, and changes by up to 4% along single directions, and the wire's differs by 2%. The full mesh's density of states is within 3% of the converged one. The phonons' own mesh wasn't refined. The phonons were calculated directly at none of the wavevectors that would double the primitive cell, so an instability there could be missed."], "on_the_method": {"known_error": "In our tests it gave 0.35 to 1.6 times the measured resistivities of 37 compounds, and typically 0.85 times. Those runs had passed the checks that this one failed."}}, "run_times": {"this_property": ["r²SCAN single point, 2 runs (6 atoms): 7 s (64 k-points) and 23 s (560 k-points) on 4 vCPUs (Intel Xeon).", "r²SCAN relaxation (6 atoms, 243 k-points, 7 steps): 24 s on 4 vCPUs (Intel Xeon).", "r²SCAN DFPT electron–phonon coupling with its ground state, Boltzmann resistivity and Eliashberg equations (6 atoms, 243 k-points, 9-point q-mesh, 4,608-point fine k- and q-mesh): 75 min on 60 vCPUs (Intel Xeon).", "Together these used 75 vCPU-hours."]}}